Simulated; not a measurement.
{"formula": "Cu4AuAl", "space_group": "C2/m", "property": "Mössbauer parameters", "of": {"nucleus": "197Au"}, "method": {"name": "r²SCAN", "program": "dft", "known_error": "Those of linear gold(I) were 11 to 38% too small, and those of square-planar gold(III) up to 1.9 mm/s off, most of all where the measured one is near zero."}, "notes": ["Spin–orbit coupling is left out, which can move the gradients at and beside Au. In our tests it moved some heavy elements' by next to nothing, and Bi's in Bi₂Se₃ by over half.", "The line was fitted to shifts from −1.47 to +2.45 mm/s, so one outside that range may be further off."], "values": {"sites": {"Au": {"isomer_shift_mm_per_s": null, "quadrupole_splitting_mm_per_s": 0.73, "Vzz_1e21_V_per_m2": 6.52, "asymmetry": 0.59, "Vzz_axis": "towards a neighbouring Al"}}}, "structure": {"cell": {"a": 4.595, "b": 7.928, "c": 4.555, "beta": 110.13}, "sites": [["Cu", "4g", 0, 0.3336, 0], ["Cu", "4h", 0, 0.1752, 0.5], ["Au", "2a", 0, 0, 0], ["Al", "2d", 0, 0.5, 0.5]], "relaxed_in": "r²SCAN", "starting_structure": "a calculated one from the Alexandria database"}, "ground_state": {"method": "r²SCAN", "program": "dft", "energy_above_hull_meV_per_atom": 24, "magnetic_order": "none"}, "notes_on_the_results": {"notes": ["The parameters are for atoms at rest. Velocities are for the γ ray of 77.3 keV. The splitting has the sign of eQVzz, for the ground level's tabulated quadrupole moment Q of +547 mb (Stone, IAEA, INDC(NDS)-0833, 2021).", "At Au the isomer shift comes out as +2.77 mm/s.", "By Löwdin's projections in the DFT code, Au's d orbitals hold 9.69 electrons, and dxy + dx²−y² − (dxz + dyz)/2 − dz² is +0.06, with z along the axis of Vzz. These counts move charge from anions to cations, so they compare only between sites with like neighbours, and to about 0.03 electron. A positive imbalance makes Vzz more positive, but uneven p orbitals, which aren't counted, often outweigh it.", "The isomer shift is against a source in Pt, from the density at the nucleus by a straight line that is fitted to the measured shifts of 12 sites. It misses those by nearly a fifth of their range, so the shift isn't given as a value.", "The remaining notes are on the crystal's structure and ground state.", "Another structure of this formula, one from Alexandria in space group C2/m too but with its atoms arranged differently, lies 7 meV per atom below the crystal."]}, "run_times": {"this_property": ["r²SCAN single point with electric field gradients (6 atoms, 18×18×18 k-mesh): 28 s on 16 vCPUs (Intel Xeon).", "r²SCAN single point with electric field gradients on a coarser k-mesh as a check (6 atoms, 2,304 k-points): 96 s on 4 vCPUs (Intel Xeon).", "r²SCAN single point (6 atoms, 1,210 k-points): 60 s on 4 vCPUs (Intel Xeon).", "Together these used 18 vCPU-minutes."]}}